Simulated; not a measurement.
{"formula": "InGaP2", "space_group": "I-42d", "property": "point defect", "of": {"defect": "Ga on In's site"}, "method": {"name": "DD-RSH-CAM supercell at one k-point, with the atoms held where r²SCAN left them after a search in PBEsol, and corrected for its size", "program": "VASP 6.6.1, with our DFT code for the band gap and the permittivities, and pydefect 0.10.1 for the correction", "known_error": "This sort of defect wasn't checked systematically, but donors' levels deeper than 0.1 eV were 0.4 eV from measured ones on average, and anion vacancies' 0.2 eV."}, "notes": ["Charges from +2 to −2 were calculated, in a supercell of 48 atoms whose images lie 10.6 Å apart. There, at one mean-value k-point, away from Γ, VASP relaxed 16 defect structures with PBEsol, and then, with r²SCAN, the best at each charge that the defect held. A relaxation stops, often at its first step in the second functional, once it is predicted to gain under 4 meV more in the first or 8 meV in the second, and that gain is counted. One that runs out of steps may have up to 50 meV left. The size correction (after Kumagai and Oba) uses a static permittivity of 12.1 to 12.2 by axis.", "An electron that might trap itself beside it wasn't sought. Only the nearest neighbours are listed, so longer bonds may be left out.", "The remaining notes are on the crystal's structure and ground state.", "The gap in r²SCAN is typically 20 to 30% too narrow, by our tests."], "caution": "The crystal's structure or ground state is in some doubt; see the notes after the results.", "values": {"host_band_gap_eV": 2.03, "stable_charges": [0], "transition_levels": []}, "structure": {"cell": {"a": 5.69, "c": 11.279}, "sites": [["In", "4a", 0, 0, 0], ["Ga", "4b", 0, 0, 0.5], ["P", "8d", 0.2771, 0.25, 0.125]], "relaxed_in": "r²SCAN", "starting_structure": "a calculated one from the Alexandria database"}, "ground_state": {"method": "r²SCAN", "program": "our DFT code", "energy_above_hull_meV_per_atom": 12, "magnetic_order": "none"}, "notes_on_the_results": {"notes": ["VASP then ran DD-RSH-CAM on one of the defect's structures and on the perfect cell, with the atoms held. Those are the states that were stable in r²SCAN or might become so, and the hybrid hasn't tested any other charge. The valence-band top is the perfect cell's highest level, moved by r²SCAN's step from its k-point to the true top, and the gap of 2.0 eV is DD-RSH-CAM's by our DFT code. DD-RSH-CAM's share of exact exchange falls from 100% at short range to 10% at long range, which is the inverse of the crystal's electronic permittivity, and is half way between at 0.4 Å.", "The defect is neutral at every Fermi level, with no level found in the gap. No positive state was found to be stable in the gap. No negative state was found to be stable in the gap.", "Counting from the valence-band top, the study from r²SCAN's energies, in HSE06's gap of 2.0 eV, has no level in the gap.", "At a charge of 0, it has 4 P at 2.40 Å, where In had 4 P at 2.55 Å.", "The remaining notes are on the crystal's structure and ground state.", "Learned potentials relaxed some other structures of this formula and put them higher, and DFT didn't calculate them, so one may still be lower."]}, "run_times": {"this_property": ["Our DFT code, r²SCAN DFPT permittivity and Born charges with their ground state (8 atoms, 75 k-points, 8×8×8 k-mesh for the density and further k-points of its own for the field's response): 63 s on 4 vCPUs (AMD EPYC).", "Our DFT code, RPA@r²SCAN dielectric matrix at one q-point with its ground state (8 atoms, 4 k-points, 762 empty bands, 150 eV screening cutoff): 12 s on 16 vCPUs (AMD EPYC).", "Our DFT code, DD-RSH-CAM single point (8 atoms, 75 k-points): 27 s on 16 vCPUs (AMD EPYC).", "Our DFT code, DD-RSH-CAM's screened stand-in single point with band energies (8 atoms, 75 k-points, bands at 3 k-points): 58 s on 16 vCPUs (AMD EPYC).", "Our DFT code, r²SCAN single point (8 atoms, 75 k-points): 7 s on 4 vCPUs (AMD EPYC).", "Our DFT code, HSE06 single point with band energies (8 atoms, 75 k-points, bands at 3 k-points): 41 s on 16 vCPUs (Intel Xeon).", "Our DFT code, r²SCAN single point with band energies (8 atoms, 5×5×5 k-mesh, bands at 4 k-points): 5 s on 4 vCPUs (AMD EPYC).", "Our DFT code, r²SCAN DFPT Γ-point phonons, permittivity and Born charges with their ground state (8 atoms, 75 k-points, 8×8×8 k-mesh for the density and further k-points of its own for the field's response): 34 s on 16 vCPUs (AMD EPYC).", "pydefect, finite-size charge corrections, 15 runs: 2 s each on 4 vCPUs (Intel Xeon), summing to 30 s.", "Its runs, timed or not, include those on the perfect crystal, and the semilocal search for the defect's structures."]}}